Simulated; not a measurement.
{"formula": "BaGa4Se7", "space_group": "Pc", "property": "second-order optical susceptibility", "method": {"name": "r²SCAN perturbation theory to third order, for the electrons at low frequency with the ions held, on the structure from r²SCAN+rVV10", "program": "The DFT code, with our own scripts for the figures over directions", "known_error": "In our tests on 17 crystals with gaps over 1.5 eV in r²SCAN, a main entry was typically 15% from the one measured with infrared light and at worst 3 times it, in NaNO₂, and small entries were far rougher."}, "notes": ["The response has local fields but no excitons, and keeps r²SCAN's own gap, which is about 2.1 eV on its k-mesh, though a mesh can miss the band edges.", "d is half of χ⁽²⁾, in Voigt's notation with x along a, y along b and z normal to both. Symmetry, and Kleinman's at low frequency, gives the entries that aren't listed, and all change sign in the inverted crystal.", "A powder's d is Kurtz and Perry's root mean square over orientations, which ignores phase matching. The largest d is a size, without its sign.", "The remaining notes are on the crystal's structure and ground state.", "The gap in r²SCAN+rVV10 is typically 20 to 30% too narrow, by our tests."], "structure": {"cell": {"a": 7.648, "b": 6.523, "c": 14.711, "beta": 121.09}, "sites": [["Ba", "2a", 0, 0.1457, 0], ["Ga", "2a", 0.0737, 0.3431, 0.3194], ["Ga", "2a", 0.3287, 0.1359, 0.8219], ["Ga", "2a", 0.558, 0.3351, 0.3059], ["Ga", "2a", 0.5669, 0.4896, 0.0471], ["Se", "2a", 0.2387, 0.3928, 0.5048], ["Se", "2a", 0.2366, 0.481, 0.7373], ["Se", "2a", 0.4673, 0.0097, 0.2231], ["Se", "2a", 0.5622, 0.1339, 0.0082], ["Se", "2a", 0.7492, 0.4696, 0.7429], ["Se", "2a", 0.7826, 0.3514, 0.4929], ["Se", "2a", 0.9968, 0.0041, 0.7672]], "relaxed_in": "r²SCAN+rVV10", "starting_structure": "a measured one from the Crystallography Open Database"}, "values": {"powder_d_pm_per_V": 16.6, "largest_d_with_pump_and_harmonic_polarised_alike_pm_per_V": 27.4, "light_polarised_for_that_d": "at θ = 8° from z and φ = 0° from x", "d_pm_per_V": {"d33": 25.8, "d31": -15.2, "d11": -14.3, "d32": -13.4, "d13": 7.98, "d12": 2.07}, "refractive_indices_for_light_polarised": {"along b": 2.49, "at θ = 1° from z and φ = 180° from x": 2.506, "along a": 2.57}, "miller_ratio_pm_per_V": 0.108}, "measured": ["Measured: refractive index 2.4699 (at 1970 nm, middle principal value, 298 K, prism).", "Measured: refractive index 2.4531 (at 1970 nm, least principal value, 298 K, prism).", "Measured: refractive index 2.7237 (at 587.5 nm, greatest principal value, 298 K, prism)."], "ground_state": {"method": "r²SCAN+rVV10", "program": "dft", "energy_above_hull_meV_per_atom": 2, "magnetic_order": "none"}, "notes_on_the_results": {"notes": ["Miller's ratio is the powder's d over the cube of the mean linear susceptibility. The run bounds its own numerical error at 0.01 pm/V in an entry of d."]}, "run_times": {"this_property": ["r²SCAN DFPT Raman tensors and χ⁽²⁾ with their ground state (24 atoms, 24 k-points, 126-point k-mesh for the density and further k-points of its own for the field's response): 18 min on 16 vCPUs (AMD EPYC)."]}}